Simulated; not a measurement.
{"formula": "Ba2MnP2", "space_group": "Ibam", "property": "orbital make-up of the electronic states", "method": {"name": "r²SCAN+rVV10, with Löwdin's projections of the states", "program": "our DFT code", "known_error": "In our tests on 61 crystals, our DFT code and VASP agreed within 0.05 eV on a centre and 1 point on a share nine times in ten, but another choice of orbitals often changes a share by 10 to 60% of itself, and typically moves a centre by 0.1 eV, or by 0.3 for an early metal's d and 0.7 for a metal's p."}, "notes": ["Our DFT code projects the states on free atoms' orbitals, made orthogonal by Löwdin's method, and our own script averages over energy, so counts and shares are approximate.", "A shell's centre is the mean energy of the middle 80% of its filled states, over all its element's atoms, and its marks are the means around their 10% and 90% points. Its count includes its share of the bonds, so a formally empty shell has one too.", "Energies are from the valence-band top, and states are counted down to −12 eV, or −17 for Ba 5p and P 3p. A shell may have gaps between its marks, so its centre is a mean and needn't be a level. Weight in a distant band can pull a mark far out, and the centre too.", "The shares of the highest filled and the lowest empty state are means over any states that are degenerate with them. Those within 0.3 eV can differ, since a flatter band nearby can outweigh that state.", "The rest of the states lies in shells that aren't named, such as most elements' outer s, or in no orbital, as between the atoms. Most metals' empty p shells aren't projected on, so their neighbours' counts and shares take in part of that weight.", "The empty d shell of Ba is projected on for the shares, and not for the counts.", "The d shell of Ba is wide enough to take in part of the neighbours' states, so its weight in the filled states can be too high.", "These states are calculated without spin–orbit coupling, which would split Ba 5p.", "The remaining notes are on the crystal's structure and ground state.", "Without a U, the gap in r²SCAN+rVV10 of a compound with moments on an open d shell can be several times too narrow.", "r²SCAN+rVV10 can choose the wrong magnetic order, or give one to a crystal that really has none."], "structure": {"cell": {"a": 6.87, "b": 13.13, "c": 6.275}, "sites": [["Ba", "8j", 0.1806, 0.357, 0], ["Mn", "4a", 0, 0, 0.25], ["P", "8j", 0.1981, 0.1041, 0]], "relaxed_in": "r²SCAN+rVV10", "starting_structure": "a calculated one from the Alexandria database"}, "values": {"filled_shells": {"Ba 5p": {"electrons_per_atom": 6.0, "centre_eV": -13.23, "lower_mark_eV": -13.6, "upper_mark_eV": -12.6}, "Mn 3d": {"electrons_per_atom": 5.5, "centre_eV": -2.55, "lower_mark_eV": -3.4, "upper_mark_eV": -0.6}, "P 3p": {"electrons_per_atom": 4.8, "centre_eV": -1.67, "lower_mark_eV": -3.3, "upper_mark_eV": -0.3}}, "shares_within_0.3_eV_of_the_valence_band_top_percent": {"P 3p": 57, "Mn 3d": 22, "Ba 5d": 16, "the rest": 5}, "shares_within_0.3_eV_of_the_conduction_band_bottom_percent": {"Ba 5d": 80, "Mn 3d": 9, "P 3p": 6, "the rest": 4}, "shares_of_the_highest_filled_state_percent": {"P 3p": 64, "Mn 3d": 20, "Ba 5d": 11, "the rest": 5}, "shares_of_the_lowest_empty_state_percent": {"Ba 5d": 83, "Mn 3d": 10, "P 3p": 4, "the rest": 3}}, "ground_state": {"method": "r²SCAN+rVV10", "program": "our DFT code", "energy_above_hull_meV_per_atom": 2, "magnetic_order": "antiferromagnetic"}, "notes_on_the_results": {"notes": ["The highest energy at which Ba 5p holds most of the states is −12.94 eV, and the next band begins 2.95 eV above that."]}, "run_times": {"this_property": ["Our DFT code, r²SCAN+rVV10 single point with density of states, 2 runs (20 atoms, 5×5×5 k-mesh, 10×10×10 k-mesh for the density of states, spin-polarised): 2.7 to 2.9 min each on 16 vCPUs (AMD EPYC).", "Of these, the runs added for the analysis of the shells (methods run: r²SCAN+rVV10) used 44 vCPU-minutes.", "Of these, the runs added for the analysis of the band edges (methods run: r²SCAN+rVV10) used 46 vCPU-minutes.", "A calculation may also rest on runs that weren't added for it."]}}